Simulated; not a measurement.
{"fragment": "RuF5", "formula": "RuF5", "covered_by": "C2H5*, 5 in the cell, or 4.7 a nm²", "face": "RuAl(100)", "about": "Part of a network of reactions for the thermal atomic layer deposition of RuAl on itself. The slab was cut from the crystal at rev-vdW-DF2's lattice (a = 2.993 Å), and is 8.8 Å thick, with its lowest 57% of atoms held and Al outermost. In rev-vdW-DF2 it had the lowest surface energy of 8 endings of 5 low-index faces that aren't polar, each in its smallest cell, at chemical potentials midway between those of the film's equilibria with its two neighbouring solids. In rev-vdW-DF2's tests of this slab with Cl, CO and an adatom, a finer k-mesh than the energies' moved an energy of adsorption by up to 0.02 eV (0.9%), a wider cell (where the site was the same) by 0.02 eV (0.9%), and more held layers by 0.02 eV (1.2%), where the percentages are of those energies' mean size.", "method": "Plane-wave PAW DFT in our DFT code. rev-vdW-DF2 made the structures and vibrations, from starts that learned potentials proposed, and r²SCAN+rVV10, optB88-vdW and RPBE are single points on those structures. optB88-vdW is close kin to rev-vdW-DF2, so their agreement shows little. RPBE has no dispersion, so it binds large fragments too weakly, to the slab and to each other. A star marks what is adsorbed. Energies are electronic, with no zero-point energy unless they say so. PET-MAD ran with D3 dispersion. The slab is Al48Ru36, with its lowest 48 atoms held, in a cell of 1.07 nm² by 27.5 Å, with a dipole correction. Its k-mesh is 2×2 shifted for structures and 3×3 for energies, which are extrapolated from a Gaussian smearing of 0.2 eV. Each energy had a search for lower electronic states. rev-vdW-DF2's also tested for a magnet, and the other methods have spin only where it found one. In a bond or a structure the slab's atoms are marked (s) and the layer's (l), and z is from the slab's highest atom under the layer alone. Atoms count as bonded within 1.22 times the sum of their covalent radii plus 0.1 Å, and hollows of different stacking aren't told apart. Wavenumbers are with the slab held still, so by the reduced mass the stretch of a bond to one of its atoms is too low, by up to about half where that atom is much the lighter. The layer is held still too, so the stretch of a heavy atom's bond to one of its light atoms can be several times too low. The layer's copies are spectators, and whatever the equation names is added to them. Every structure has that same count, which stay whole on the slab but are arranged anew, and its energy is taken against the layer alone, as its own search arranged it, which needn't be the lowest way. What is added can squeeze the spectators into the rest of a small cell, which can cost more than on a wide face at this coverage. Only a metal atom that is added, bare or in a complex, may bond to spectators, and not if one of its ligands is their like. Any other bond to one counts as another species, and so as another step. Whether such a layer would form, or last at a process's temperature, isn't tested here.", "the_layer_alone_in_rev-vdW-DF2": {"copies_by_their_bonds": {"C to 1 Al": 5}}, "known_errors": ["Against 9 binding energies of H, O and small molecules on Ru, Rh and Ir, derived from measurements, the mean absolute error was 0.33 eV (29% of the mean size) in rev-vdW-DF2, 0.49 (43%) in r²SCAN+rVV10, 0.33 (29%) in optB88-vdW and 0.29 (25%) in RPBE. In rev-vdW-DF2, all of them were too strong. RPBE's error is mostly that of NH₃ and two alkanes, which it binds too weakly or not at all. In rev-vdW-DF2, 7 differences between them of over 0.2 eV (0.61 on average) were 25% off, and 100% had the right sign. So rev-vdW-DF2 missed our pass mark (0.2 eV and 25%, with differences under 50% off and 85% right in sign). Trends between faces are barely tested. No measured case had a halogen, a precursor or a large ligand, or was on Mo or a compound.", "In all 26 whole reactions that were checked against tabulated enthalpies (of metal halides, carbonyls and RuO₄), all four methods put the way from the gaseous precursor to the film too far uphill, by a mean 1.6 to 1.9 eV a molecule (47% to 57% of the mean size). Their spread doesn't show this error, and how it's shared among the steps is unknown.", "That check is of clean faces. Among spectators only two values were checked, water's binding among O on Ru and CO's barrier to burning among O on Rh (with 0.44 of a layer, against the measured 0.5), and the mean absolute error was 0.18 eV (20% of the mean size) in rev-vdW-DF2, 0.33 (37%) in r²SCAN+rVV10, 0.18 (21%) in optB88-vdW and 0.27 (30%) in RPBE. These are too few for a pass.", "A lower arrangement may exist. A fragment that is no step's reactant has seldom had such a start.", "Of 161 random states and tops on covered faces, a search twice as long from another seed found one lower by over 0.1 eV for 29 (18%), by 1.12 eV at most, and only a higher one for 25. It found one for 1 of the 2 that had none.", "In 14 random cases with no spin in the narrower cells, VASP's r²SCAN+rVV10 gave the saddles' heights over their two ends within 0.008 eV of this program's on average (1.0% of their mean size), and 0.04 eV at worst."], "search": "The learned potential PET-MAD relaxed 56 starts, and then 32 changes to the lowest. The starts brought the free molecule down onto the layer or into a hole in it, or took its poses from the clean face, so a lower form may lie behind a barrier. Some were set aside, as it broke up (6 starts). Another learned potential relaxed the lowest again. DFT relaxed 3 of the proposed structures.", "reaction": "RuF5(g) → RuF5*", "its_energy_eV": {"covered": {"rev-vdW-DF2": -7.8, "r²SCAN+rVV10": -8.2, "optB88-vdW": -8.12, "RPBE": -5.87, "range": "2.33 eV, 31% of their mean size (0.40 eV without RPBE)", "signs": "agree"}, "clean": {"rev-vdW-DF2": -8.92, "r²SCAN+rVV10": -9.21, "optB88-vdW": -9.2, "RPBE": -7.77}}, "rise_from_the_clean_face_eV": {"rev-vdW-DF2": 1.13, "r²SCAN+rVV10": 1.01, "optB88-vdW": 1.08, "RPBE": 1.9, "range": "0.89 eV, 70% of their mean size (0.12 eV without RPBE)", "signs": "agree"}, "entrance": "PET-MAD pressed the molecule through the layer onto the slab and lifted it off in several ways, and DFT relaxed only the highest point of the lowest one or two, with the height of its centre held and springs that keep its bonds from stretching far, which can raise it. A point whose layer then moved by over 0.8 Å is passed over, so the easiest way in may be lower. It lay 5.4 Å from the slab, and at -0.89 eV against the free molecule in rev-vdW-DF2. So no clear barrier over the gas was seen, but the potential may hide one further in. The layer moved by up to 0.4 Å in that relaxation, so a point further in may lie higher.", "in_rev-vdW-DF2": {"bonded": "Ru to 4 Al and 1 Ru; F to 1 Al (×4)", "bonded_on_the_clean_face": "Ru to 4 Al and 1 Ru; F to 1 Al (×4)", "bonds_to_the_slab_Å": {"Ru1–Al(s)": [2.72, 2.72, 2.74, 2.75], "Ru1–Ru(s)": [3.05], "F2–Al(s)": [1.77], "F3–Al(s)": [1.77], "F4–Al(s)": [1.78], "F5–Al(s)": [1.78]}, "own_bonds_Å": {"Ru1–F2": 2.09, "Ru1–F3": 2.09, "Ru1–F4": 2.08, "Ru1–F5": 2.07, "Ru1–F6": 1.93}, "bader_charge_e": -2.95, "bader_charges_e": {"Ru1": 0.87, "F2": -0.81, "F3": -0.81, "F4": -0.81, "F5": -0.8, "F6": -0.59}, "work_function_eV": {"the_layer_alone": 4.18, "with_it": 5.52}, "to_the_nearest_spectators_Å": ["F4–H(l) 2.15", "F3–H(l) 2.23", "F2–H(l) 2.28"], "structure_Å": "Ru1 0.00 0.00 1.51; F2 0.40 -2.05 1.57; F3 -0.43 2.04 1.58; F4 2.04 0.41 1.59; F5 -2.03 -0.42 1.59; F6 0.00 -0.01 3.44; Ru(s) -0.02 0.02 -1.54; Al(s) -0.45 2.11 -0.19; Al(s) 2.08 0.42 -0.19; Al(s) -2.11 -0.38 -0.19; Al(s) 0.38 -2.09 -0.20; H(l) 4.00 0.06 2.38; H(l) 1.37 2.89 2.58; H(l) -1.49 -2.75 2.66"}, "doubts": ["Some of these results are doubtful; see the notes after them."], "notes_on_the_results": {"doubts": ["On PET-MAD 6 of 56 starts of RuF5* broke up, so it may split where it reaches the slab, as most of those starts put it in a ready hole in the layer. Its state is only the lowest that stayed whole.", "On PET-MAD 50 of 112 starts of RuF5* on the clean face broke up, so it may split as it lands. Its state is only the lowest that stayed whole."]}, "run_times": ["a search for a fragment's layers with the learned potential PET-MAD (168 atoms): 5,379 s on 16 vCPUs (AMD EPYC).", "anneals by molecular dynamics, and relaxations with a learned potential, and not DFT (119 atoms): 112 s on one shared H100.", "relaxations with a learned potential, and not DFT, 2 runs (119 to 125 atoms): 1 s each on one shared H100.", "rev-vdW-DF2 relaxation of a slab in our DFT code, 8 runs (119 to 125 atoms): 69 to 245 s each on 16 vCPUs (AMD EPYC, Intel Xeon).", "rev-vdW-DF2 single point on a slab in our DFT code, with a search for lower electronic states, 5 runs (119 to 125 atoms): 23 to 1,080 s each on 16 vCPUs (AMD EPYC, Intel Xeon).", "a search for a fragment's poses with the learned potential PET-MAD (90 atoms): 1,112 s on 16 vCPUs (Intel Xeon).", "a search for a fragment's poses among spectators with the learned potential PET-MAD (125 atoms): 1,438 s on 16 vCPUs (Intel Xeon).", "r²SCAN+rVV10 single point on a slab in our DFT code, with a search for lower electronic states, 3 runs (119 to 125 atoms): 147 to 207 s each on 16 vCPUs (AMD EPYC, Intel Xeon).", "optB88-vdW single point on a slab in our DFT code, with a search for lower electronic states, 3 runs (119 to 125 atoms): 61 to 90 s each on 16 vCPUs (AMD EPYC, Intel Xeon).", "RPBE single point on a slab in our DFT code, with a search for lower electronic states, 3 runs (119 to 125 atoms): 37 to 40 s each on 16 vCPUs (AMD EPYC).", "rev-vdW-DF2 force constants of an adsorbate by finite differences in our DFT code (125 atoms): 631 s on 16 vCPUs (Intel Xeon).", "rev-vdW-DF2 relaxation with a molecule's height held in our DFT code, with the learned potential PET-MAD choosing the steps, 2 runs (125 atoms): 446 to 745 s each on 16 vCPUs (AMD EPYC, Intel Xeon).", "rev-vdW-DF2 single point on a slab in our DFT code, with a search for lower electronic states (125 atoms): 443 s on 32 vCPUs (AMD EPYC).", "r²SCAN+rVV10 single point on a slab in our DFT code, with a search for lower electronic states (125 atoms): 386 s on 32 vCPUs (Intel Xeon).", "optB88-vdW single point on a slab in our DFT code, with a search for lower electronic states (125 atoms): 224 s on 32 vCPUs (AMD EPYC).", "RPBE single point on a slab in our DFT code, with a search for lower electronic states (125 atoms): 135 s on 32 vCPUs (AMD EPYC)."]}